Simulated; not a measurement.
{"formula": "Pt3ZnB", "space_group": "C2/m", "property": "optical response and colour of a metal", "method": {"name": "r²SCAN", "program": "dft", "known_error": "In our tests on 21 metals, its reflectance near 633 nm missed the measured one by 4 percentage points in the median, but by 19 to 28 in copper, TiN and AuAl₂, and in an earlier test by 38 in VN."}, "notes": ["The spectrum is that of independent particles, without local fields or spin–orbit coupling. The free electrons' damping isn't calculated, but taken as 0.1 eV. The transitions between bands are smeared by 0.1 eV, and their lifetimes, which would smooth peaks and dips, are left out.", "A reflectance is a flat surface's at normal incidence, and the colour is that of its mirror reflection in daylight. They and ε are means over polarisations. The film is free-standing and has that mean ε, and the sunlight is AM1.5G. The sphere is far smaller than the wavelength, and a value for a range is a mean over photon energy.", "The lowest plasmon is taken as the first energy at which ε₁ rises through zero with an ε₂ under 2, or under 5 if that zero is sharp. The strongest peak of energy loss can lie far higher. Over 8 eV ε₁ often grazes zero, so the plasmon can be many eV wide, and another zero could have counted. Its energy hasn't been tested against measurement."], "values": {"unscreened_plasma_energy_of_free_electrons_eV": 5.75, "least_unscreened_plasma_energy_over_polarisations_eV": 4.69, "polarisation_of_plasmon_and_onset": "in the direction in which the crystal conducts best", "lowest_plasmon_eV": 21.73, "interband_onset_eV": null, "reflectance_percent": {"450 nm": 50, "550 nm": 55, "633 nm": 60, "650 nm": 61}, "permittivity_at_633_nm": {"ε1": -3.4, "ε2": 19}, "interband_ε2": {"0.5 eV": 70, "0.75 eV": 30, "1 eV": 22, "1.25 eV": 18, "1.5 eV": 19, "2 eV": 19, "3 eV": 13, "5 eV": 7.1}, "plasmonic_quality_−ε1/ε2_at_633_nm": 0.18, "colour_CIELAB": {"L*": 80, "a*": 1, "b*": 5, "C*": 6}, "sunlight_absorbed_by_an_opaque_piece_percent": 37, "daylight_through_a_10_nm_film_percent": 25, "width_of_hyperbolic_range_eV": 0.0, "absorption_of_a_small_sphere_in_water_um2_per_um3": {"400 to 700 nm": 17, "700 to 1350 nm": 5.2}, "mean_interband_ε2_from_800_to_2500_nm": 27}, "structure": {"cell": {"a": 6.362, "b": 12.058, "c": 3.859, "beta": 107.19}, "sites": [["Pt", "4g", 0, 0.1344, 0], ["Pt", "8j", 0.1668, 0.3528, 0.3359], ["Zn", "4i", 0.3305, 0, 0.1686], ["B", "4h", 0, 0.2123, 0.5]], "relaxed_in": "r²SCAN", "starting_structure": "a calculated one from the Alexandria database"}, "ground_state": {"method": "r²SCAN", "program": "dft", "energy_above_hull_meV_per_atom": 36, "magnetic_order": "none"}, "notes_on_the_results": {"notes": ["The free electrons' plasma energy is 5.75 eV (6.4 along b, 6.0 at 39° from c and 4.7 at 22° from a). The plasmon is given for light polarised in the direction in which the crystal conducts best. That polarisation's ε₁ first rises through zero at 5.16 eV, but with an ε₂ of 5.3 that is too damped to count as a plasmon. The lowest zero that is sharp, or has little loss, is the plasmon at 21.73 eV.", "For light polarised in the direction in which the crystal conducts best, the ε₂ of the transitions between bands is already over 1 at 0.3 eV, the lowest energy that is looked at, so no onset is given. A clear window, in which it stays under 1 just above the plasmon, is looked for only where the plasmon lies under 5 eV.", "At 633 nm, by axis, ε is −10 + 12i along b, −2.6 + 19i at 40° from c and 2.4 + 27i at 22° from a. Depending on the polarisation, the reflectance runs from 56 to 67%, a contrast of 11 points.", "The absorption of a small sphere of it in water has no strong, clear peak between 0.5 and 5 eV, but rises to 68 μm² per μm³ by 5 eV. The sphere's plasmon needs ε₁ near −3.5 and a small ε₂.", "From 5.16 eV to 8 eV, the highest that is looked at, ε₁ is negative for one polarisation and positive for another, and that is the widest of several such stretches. But to count as hyperbolic it has to be larger in size than ε₂ in both, and no such range is 0.05 eV wide. Within that stretch it comes nearest at 5.56 eV, where ε is −1.6 + 6.3i nearly perpendicular to the ab plane and 0.84 + 5.5i along b.", "The remaining notes are on the crystal's structure and ground state.", "The crystal lies 36 meV per atom above another structure of this formula, one from OQMD in space group R-3m."]}, "run_times": {"this_property": ["r²SCAN single point with independent-particle optics (10 atoms, 432 k-points, 216-point k-mesh for the optics, 145 bands, k·p interpolation between the k-points): 64 s on 16 vCPUs (Intel Xeon)."]}}